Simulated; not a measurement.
{"formula": "KTi6S8", "space_group": "P-3", "property": "relaxed structure and formation energy", "method": {"name": "r²SCAN", "program": "dft", "known_error": "On compounds other than oxides and halides in our tests, it missed measured formation enthalpies by 0.06 eV per atom and volumes by 1.6% on average. Its competing phases and elements may have used any of our builds. Put on one zero, their energies agreed within 0.13 meV per atom in nine of ten, but about one magnetic run in fifty ended in another state."}, "notes": ["A learned potential took the relaxation's first steps, and DFT finished it. No distortion of lower symmetry was looked for, except any that an order of spins or orbitals brings, so the crystal may be unstable against one.", "The hull is built from a list of measured and predicted phases of these elements, in the same method. Most of those were relaxed by a learned potential and then loosely by DFT, which in a few left the potential's cell as it was.", "In our tests the cohesive energies of 22 transition metals missed by 0.4 eV per atom on average, and a compound carries its elements' errors in proportion.", "The states at the Fermi level are averaged over about 0.1 eV.", "A label such as S1 counts that element's sites, in the structure's order.", "The formation energy is relative to bcc K, ω-Ti (lower in r²SCAN than its usual form) and orthorhombic S₈.", "Our list of phases has no other structure of this formula, so none was compared."], "structure": {"cell": {"a": 9.454, "c": 3.449}, "sites": [["K", "1a", 0, 0, 0], ["Ti", "6g", 0.1351, 0.4895, 0.2495], ["S", "2d", "1/3", "2/3", 0.7497], ["S", "6g", 0.0475, 0.6921, 0.2512]], "relaxed_in": "r²SCAN", "before_relaxation": {"source": "a guess, made by putting other elements into another crystal's structure, and relaxing or resizing it with learned potentials", "space_group": "P-3", "cell": {"a": 9.436, "c": 3.449}, "sites": [["K", "1a", 0, 0, 0], ["Ti", "6g", 0.1324, 0.4905, 0.2484], ["S", "2d", "1/3", "2/3", 0.7489], ["S", "6g", 0.047, 0.6952, 0.2525]]}}, "values": {"formation_energy_eV_per_atom": -1.678, "energy_above_hull_meV_per_atom": 0, "cohesive_energy_eV_per_atom": 5.18, "band_gap_eV": 0.0, "states_at_fermi_level_per_eV_per_atom": 0.44, "unenhanced_sommerfeld_coefficient_mJ_per_K2_per_mol_of_atoms": 1.05, "density_g_per_cm3": 3.62, "volume_Å3_per_atom": 17.8, "magnetic_order": "none", "list_of_orders": [{"order": "spins opposed in all of the Ti–Ti pairs at 3.09 Å and all at 4.63 Å (0.3 μB on only 2/3 of the Ti)", "energy_meV_per_magnetic_atom": -1.1}, {"order": "parallel spins on Ti with the smaller Ti opposed (0.3 μB on only 1/3 of the Ti)", "energy_meV_per_magnetic_atom": -0.9}, {"order": "no moments", "energy_meV_per_magnetic_atom": 0}], "dimensions_of_bonding": 3, "is_polar": false, "nearest_neighbours_Å": {"Ti–S": 2.44, "K–S": 3.28}, "neighbours": {"K": "6 S at 3.28 Å", "Ti": "6 S (3 at 2.44, 2 at 2.48 and 1 at 2.52 Å) and 4 Ti (2 at 3.09 and 2 at 3.17 Å) [TiS₆ octahedron, angles 83 to 99°]", "S1": "6 Ti at 2.48 Å", "S2": "4 Ti (3 at 2.44 and 1 at 2.52 Å) and 1 K at 3.28 Å"}, "shortest_distances_of_other_pairs_Å": {"K–K": 3.45}, "lowest_mixture_of_other_formulas": [{"formula": "KTi12S16", "space_group": "P-1", "share_of_atoms": 0.725, "formation_energy_eV_per_atom": -1.688, "structure_is_by_analogy": true}, {"formula": "TiS", "space_group": "P-6m2", "share_of_atoms": 0.167, "formation_energy_eV_per_atom": -1.651, "structure_is_from": "the Materials Project"}, {"formula": "K5Ti2S6", "space_group": "C2/c", "share_of_atoms": 0.108, "formation_energy_eV_per_atom": -1.588, "structure_is_from": "Alexandria"}], "energy_above_that_mixture_meV_per_atom": -7}, "notes_on_the_results": {"notes": ["Through its 6 S, Ti shares faces with 2 Ti, edges with 4 Ti, and corners with 8 Ti (Ti–S–Ti 129 to 138°). That count leaves out K.", "The relaxed crystal is itself among the listed phases, one built by analogy with a form of KNb₆S₈.", "This is the lowest state found from 12 collinear starts. The list's distances and energies, per magnetic atom, are from rougher runs with fewer k-points, on the structure relaxed from parallel spins. With the two compared states relaxed and with the full k-points, the lowest of them no longer lies lower. The atoms that count as magnetic here are 2/3 of the Ti."]}, "run_times": {"relaxation_and_ground_state": ["The learned potential PET-MAD, first guess at the structure, which DFT may not use (15 atoms): 16 s on 4 vCPUs (AMD EPYC).", "r²SCAN single point, 2 runs (15 atoms): 21 s (45 k-points, spin-polarised) and 29 s (144 k-points, light settings) on 4 vCPUs (Intel Xeon).", "r²SCAN single point, 16 runs: from 8 s (15 atoms, 144 k-points, spin-polarised, light settings) to 1.7 min (15 atoms, 324 k-points, spin-polarised) on 16 vCPUs (Intel Xeon), summing to 11 min.", "r²SCAN relaxation, 2 runs (15 atoms, 176 k-points): 12 s (5 steps) and 2.9 min (spin-polarised, 11 steps) on 16 vCPUs (Intel Xeon).", "r²SCAN single point with band energies (15 atoms, 192 k-points, bands at 146 k-points): 19 s on 16 vCPUs (Intel Xeon).", "Together these used 3.9 vCPU-hours."]}}